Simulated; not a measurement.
{"formula": "Ba2PdAu", "space_group": "P4/mmm", "property": "plasma frequency and Fermi velocity", "method": {"name": "r²SCAN", "program": "The DFT code and BoltzTraP2 26.3.1", "known_error": "In our tests on 28 metals, its plasma frequencies missed the measured ones by 13% in the median and were mostly too high, most of all in the magnets Fe and FeSn, at 1.7 and 2.6 times the measured."}, "notes": ["BoltzTraP2 interpolated the bands from 168 irreducible k-points. The sums over the Fermi surface are at 300 K, without spin–orbit coupling. The plasma frequency is Drude's, unscreened. All electrons are taken to have one mean free path λ, which isn't calculated. Correlations that make electrons heavier are left out."], "caution": "The crystal's structure or ground state is in some doubt; see the notes after the results.", "structure": {"cell": {"a": 3.927, "c": 7.834}, "sites": [["Ba", "2g", 0, 0, 0.2409], ["Pd", "1c", 0.5, 0.5, 0], ["Au", "1d", 0.5, 0.5, 0.5]], "relaxed_in": "r²SCAN", "starting_structure": "a calculated one from the Alexandria database"}, "values": {"plasma_frequency_eV": 3.99, "rms_fermi_velocity_1e5_m_per_s": 5.87, "resistivity_times_mean_free_path_1e-16_ohm_m2": 19.7, "lowest_plasma_frequency_eV": 3.7, "highest_plasma_frequency_eV": 4.12, "resistivity_times_mean_free_path_along_best_axis_1e-16_ohm_m2": 18.0, "resistivity_times_mean_free_path_along_worst_axis_1e-16_ohm_m2": 24.3}, "ground_state": {"method": "r²SCAN", "program": "dft", "energy_above_hull_meV_per_atom": 36, "magnetic_order": "none"}, "notes_on_the_results": {"notes": ["The plasma frequency is 4.12 eV in the ab plane and 3.70 along c, with a root mean square of 3.99. On their own k-mesh, these sums have 0.53 states per eV and atom at the Fermi level.", "The resistivity times λ is 18.0 × 10⁻¹⁶ Ω m² in the ab plane and 24.3 along c, with a harmonic mean of 19.7.", "The remaining notes are on the crystal's structure and ground state.", "The crystal lies 36 meV per atom above another structure of this formula, one from OQMD in space group P2_1/m."]}, "run_times": {"this_property": ["r²SCAN single point with band energies, 3 runs (4 atoms, 384 k-points): from 15 s (bands at 168 k-points) to 21 s (bands at 320 k-points) on 4 vCPUs (Intel Xeon), summing to 52 s.", "BoltzTraP2, band interpolation and Boltzmann transport, 2 runs (4 atoms, 4 bands): 8 s (168 irreducible k-points) and 9 s (72 irreducible k-points) on 4 vCPUs (Intel Xeon).", "Together these used 4.6 vCPU-minutes."]}}